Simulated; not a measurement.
{"material": "amorphous SiO₂/largely crystalline HfO₂ with an oxide layer of 75% Ca and 25% V", "family": "dipole layers between amorphous silica and largely crystalline hafnia", "design": {"dopant": "Ca", "codopant": "V", "share": 25}, "added_cations_1e14_per_cm2": {"Ca": 5.44, "V": 1.81}, "method": "Learned potentials made this structure. NEP89 quenched the two films, and PET-MAD relaxed them, and then, with every mass set to 25 u, melted the middle of the stack at 5000 K, held it at 3200 K for 4.5 ps, cooled it to 1400 K in 9 ps and then to 100 K, and relaxed it. r²SCAN at 500 eV (PAW, Γ point, dipole correction) then relaxed it for up to 12 steps, towards 0.12 eV/Å. Atoms tagged 0 stayed where the potentials put them, and those tagged 2 moved as one body. The undoped stacks' and crystalline oxides' values were calculated beforehand in the DFT code, with the same PAW files. A threshold shift is the vacuum step of a blank, which is the same stack with a layer of HfO₂, less this stack's.", "check_against_measurements": "This method missed its check: for six elements, differences between mean shifts were 0.32 V off, where 0.25 was allowed and predicting no change gives 0.44. That supports a large change's direction, and not its size. The other quantities are unchecked. No measured shift was compared for Ca. No measured shift was compared for V.", "limits": "There is no silicon channel, gate metal or fixed charge, and the layer was put at the interface by hand. The potentials have no explicit long-range electrostatics. PET-MAD's energies favour large dipoles more than r²SCAN's do, so it probably exaggerates differences between layers. The slab's free faces can set its gap. The melt's height is fixed by an assumed volume for each oxide, which the added thickness mostly repeats.", "note": "This is one small glass. Its step scatters from glass to glass by 0.6 to 1.2 V, depending on the layer, so only the mean of many is a prediction. A state's shares are as the DFT code divides it among the atoms, and another division would give other shares.", "zero_of_the_shifts": "The blank only adds HfO₂ to HfO₂, which should shift nothing, yet its vacuum step lies 0.26 ± 0.05 V from that of the stack with no layer, for an unknown cause. So the zero of these shifts is unsure by about that much, and those from the blank were mostly more negative than the measured ones.", "threshold_shift_of_all_cells_V": {"mean": -0.585, "standard_error": 0.078, "cells": 127, "mean_from_the_stack_with_no_layer": -0.326}, "r2SCAN": {"vacuum_step_hafnia_less_silica_eV": -0.043, "slab_gap_eV": 2.609, "highest_filled_state_shares": {"O": 0.95, "Si": 0.0, "Hf": 0.05, "V": 0.0, "Ca": 0.0}, "lowest_empty_state_shares": {"O": 0.29, "Si": 0.02, "Hf": 0.0, "V": 0.69, "Ca": 0.0}, "threshold_shift_V": -1.223, "largest_force_left_eV_per_angstrom": 0.056, "dopants": {"Ca": {"effective_coordination_number": 4.75, "oxygen_bond_angstrom": 2.312, "share_of_its_oxygens_on_Si": 0.48, "share_of_its_oxygens_on_Hf": 0.43}, "V": {"effective_coordination_number": 3.74, "oxygen_bond_angstrom": 1.715, "share_of_its_oxygens_on_Si": 0.22, "share_of_its_oxygens_on_Hf": 0.44}}, "Si_O_Si_bridges": 43, "oxygens_on_one_Si": 10, "O_O_bonds": 0}, "structure_from_the_learned_potentials": {"cell_angstrom": [10.5, 10.5, 29.0], "elements": "O O Si O O O O O O Si Si O Si Si Si O O O Si O O O Si O O O Si Si O O Si O O O Si O Si O O Si O O O O O Si O Si O Si Si O O Si Si Si O O O O O Si O O O O Si Si O O O O Hf O O Hf Hf O O Hf O O O Hf O O O O O O O O O Hf O O O Hf Hf O O Hf O Hf O O Hf O Hf O Hf O O O Hf O Hf Hf O O O O O Hf Hf O Hf Hf Hf Hf O O O O O O Hf O O O O Hf O O O V Ca O O O V O Ca O O Ca Ca Ca O O O O Ca", "tags": "0111101110000010111110111110000101101110001000100110001101101110110101012112212111112221121122221122211112222121211112222211211211111122112222221111111111111111111", "positions_angstrom": [[4.499, 5.243, 8.106], [3.701, 2.54, 11.851], [5.147, 5.858, 13.946], [1.278, 8.03, 14.898], [1.851, 2.95, 14.503], [5.368, 9.921, 7.936], [7.502, 3.135, 13.427], [9.435, 8.726, 11.017], [9.934, 3.602, 9.56], [0.792, 3.009, 8.757], [7.914, 2.068, 6.482], [8.447, 5.785, 8.616], [2.76, 0.124, 5.742], [0.438, 2.083, 5.972], [9.302, 5.112, 9.887], [2.792, 8.955, 5.328], [3.054, 6.708, 9.875], [10.366, 6.302, 10.311], [0.189, 6.932, 14.431], [8.37, 4.864, 11.204], [1.528, 8.233, 11.327], [0.823, 3.657, 5.587], [2.966, 8.156, 10.584], [5.902, 0.814, 9.927], [8.715, 9.601, 13.394], [6.23, 2.852, 11.303], [2.127, 2.726, 11.508], [3.788, 9.513, 8.129], [1.086, 4.467, 8.038], [6.609, 2.054, 5.477], [2.963, 7.455, 6.159], [5.621, 6.906, 10.052], [4.731, 3.863, 5.852], [4.963, 4.335, 13.248], [4.426, 5.88, 9.588], [4.02, 1.155, 5.323], [1.029, 4.096, 13.673], [10.334, 6.988, 12.844], [5.738, 0.657, 12.707], [8.201, 5.135, 7.158], [9.337, 1.757, 5.729], [6.716, 5.608, 6.59], [1.83, 2.592, 9.92], [8.079, 3.522, 7.186], [2.84, 0.066, 7.361], [6.01, 0.874, 8.352], [4.449, 4.67, 10.632], [5.057, 2.26, 6.01], [9.622, 5.495, 6.388], [8.259, 9.496, 11.88], [4.904, 3.642, 11.759], [3.342, 8.028, 7.636], [1.396, 0.926, 5.282], [5.08, 5.308, 6.577], [1.666, 1.346, 13.995], [5.706, 7.658, 11.505], [7.493, 1.018, 7.673], [1.355, 1.568, 12.351], [5.988, 5.784, 15.318], [1.676, 6.366, 6.176], [1.697, 4.178, 12.176], [6.43, 1.205, 11.409], [8.012, 0.603, 11.404], [4.261, 6.503, 5.779], [3.281, 9.447, 9.673], [3.757, 6.589, 14.291], [0.707, 5.04, 6.526], [0.011, 7.555, 11.341], [0.707, 1.94, 7.554], [0.962, 5.447, 14.579], [5.08, 1.998, 7.622], [4.154, 8.263, 11.742], [9.068, 4.631, 22.179], [5.596, 10.228, 20.008], [8.248, 1.079, 15.542], [3.816, 2.044, 23.285], [7.316, 2.045, 23.287], [0.284, 7.682, 18.064], [5.565, 5.993, 23.66], [2.006, 8.899, 18.472], [1.976, 10.11, 20.091], [5.873, 2.591, 16.272], [5.567, 7.398, 19.495], [9.099, 8.81, 18.514], [0.312, 8.767, 21.903], [9.069, 3.188, 23.709], [3.816, 8.766, 21.9], [0.622, 4.971, 18.028], [5.6, 2.2, 19.658], [3.82, 6.045, 21.701], [6.959, 5.094, 17.889], [9.429, 7.202, 15.407], [7.31, 8.765, 21.902], [9.06, 9.879, 22.186], [7.314, 6.046, 21.701], [9.061, 0.745, 23.659], [3.738, 4.93, 17.939], [0.342, 6.263, 19.572], [5.564, 9.883, 22.19], [7.32, 3.516, 21.893], [2.065, 3.186, 23.703], [0.308, 1.027, 19.575], [7.478, 2.437, 18.038], [5.514, 3.559, 18.159], [9.086, 4.878, 19.831], [0.316, 6.047, 21.7], [5.568, 4.633, 22.178], [5.564, 0.748, 23.666], [0.313, 7.29, 23.29], [9.05, 10.107, 20.082], [3.814, 7.291, 23.289], [3.531, 10.2, 18.069], [9.06, 8.434, 23.714], [5.53, 4.878, 19.992], [9.272, 3.614, 18.206], [2.083, 7.408, 19.887], [7.205, 6.276, 19.521], [0.314, 2.043, 23.283], [2.064, 5.991, 23.656], [3.818, 3.515, 21.891], [2.064, 0.744, 23.656], [0.312, 0.796, 21.7], [7.562, 10.364, 17.96], [7.345, 1.058, 19.648], [7.31, 7.29, 23.29], [2.121, 4.881, 20.081], [2.108, 3.556, 18.542], [2.064, 9.878, 22.184], [7.847, 5.962, 16.113], [3.845, 6.319, 19.499], [3.432, 7.584, 17.75], [5.827, 0.023, 16.016], [2.066, 2.113, 19.939], [0.425, 2.442, 18.011], [3.822, 0.796, 21.702], [2.064, 8.434, 23.712], [3.86, 0.981, 19.559], [9.132, 2.134, 19.827], [7.311, 0.796, 21.703], [0.316, 3.516, 21.889], [5.561, 8.437, 23.718], [2.068, 4.63, 22.178], [9.064, 5.993, 23.658], [5.567, 3.19, 23.704], [5.927, 6.688, 12.762], [8.438, 4.376, 12.942], [3.109, 8.765, 13.823], [8.993, 7.392, 19.897], [10.015, 3.6, 13.351], [7.716, 7.543, 17.595], [6.952, 1.155, 16.561], [8.945, 4.392, 16.408], [4.862, 1.693, 14.406], [8.178, 5.614, 13.966], [0.347, 0.736, 14.59], [9.764, 9.569, 15.38], [5.472, 9.005, 17.885], [2.652, 6.177, 16.216], [6.869, 8.744, 11.47], [0.221, 10.131, 18.014], [3.732, 2.438, 18.028], [2.983, 0.49, 14.238], [9.037, 1.414, 13.443]]}, "structure_after_r2SCAN": {"cell_angstrom": [10.5, 10.5, 29.0], "elements": "O O Si O O O O O O Si Si O Si Si Si O O O Si O O O Si O O O Si Si O O Si O O O Si O Si O O Si O O O O O Si O Si O Si Si O O Si Si Si O O O O O Si O O O O Si Si O O O O Hf O O Hf Hf O O Hf O O O Hf O O O O O O O O O Hf O O O Hf Hf O O Hf O Hf O O Hf O Hf O Hf O O O Hf O Hf Hf O O O O O Hf Hf O Hf Hf Hf Hf O O O O O O Hf O O O O Hf O O O V Ca O O O V O Ca O O Ca Ca Ca O O O O Ca", "tags": "0111101110000010111110111110000101101110001000100110001101101110110101012112212111112221121122221122211112222121211112222211211211111122112222221111111111111111111", "positions_angstrom": [[4.499, 5.243, 8.106], [3.805, 2.386, 11.667], [5.205, 5.618, 13.889], [1.325, 7.88, 14.918], [1.944, 2.805, 14.42], [5.368, 9.921, 7.936], [7.56, 3.038, 13.399], [9.476, 8.609, 11.02], [9.935, 3.578, 9.55], [0.792, 3.009, 8.757], [7.914, 2.068, 6.482], [8.447, 5.785, 8.616], [2.76, 0.124, 5.742], [0.438, 2.083, 5.972], [9.309, 5.093, 9.877], [2.792, 8.955, 5.328], [3.118, 6.672, 9.905], [10.414, 6.224, 10.322], [0.245, 6.769, 14.463], [8.359, 4.829, 11.172], [1.567, 8.166, 11.322], [0.823, 3.657, 5.587], [3.023, 8.12, 10.624], [5.957, 0.739, 9.921], [8.799, 9.482, 13.406], [6.354, 2.773, 11.225], [2.221, 2.604, 11.432], [3.788, 9.513, 8.129], [1.086, 4.467, 8.038], [6.609, 2.054, 5.477], [2.963, 7.455, 6.159], [5.675, 6.87, 10.047], [4.731, 3.863, 5.852], [4.989, 4.112, 13.188], [4.479, 5.844, 9.601], [4.02, 1.155, 5.323], [1.102, 3.944, 13.586], [10.402, 6.891, 12.868], [5.874, 0.605, 12.686], [8.201, 5.135, 7.158], [9.337, 1.757, 5.729], [6.716, 5.608, 6.59], [1.857, 2.541, 9.859], [8.079, 3.522, 7.186], [2.84, 0.066, 7.361], [6.01, 0.874, 8.352], [4.551, 4.599, 10.595], [5.057, 2.26, 6.01], [9.622, 5.495, 6.388], [8.326, 9.381, 11.904], [4.99, 3.505, 11.665], [3.342, 8.028, 7.636], [1.396, 0.926, 5.282], [5.08, 5.308, 6.577], [1.729, 1.193, 13.903], [5.75, 7.555, 11.533], [7.493, 1.018, 7.673], [1.468, 1.433, 12.263], [6.07, 5.456, 15.23], [1.676, 6.366, 6.176], [1.823, 4.051, 12.121], [6.55, 1.127, 11.374], [8.104, 0.481, 11.381], [4.261, 6.503, 5.779], [3.332, 9.408, 9.693], [3.824, 6.328, 14.285], [0.707, 5.04, 6.526], [0.07, 7.467, 11.368], [0.707, 1.94, 7.554], [1.019, 5.271, 14.521], [5.08, 1.998, 7.622], [4.208, 8.183, 11.793], [9.086, 3.94, 22.061], [5.616, 9.563, 19.87], [8.317, 0.698, 15.553], [3.835, 1.354, 23.167], [7.335, 1.354, 23.169], [0.326, 7.024, 17.998], [5.584, 5.303, 23.542], [2.037, 8.233, 18.35], [1.986, 9.437, 19.956], [5.921, 2.093, 16.21], [5.572, 6.744, 19.439], [9.141, 8.143, 18.384], [0.331, 8.077, 21.785], [9.087, 2.498, 23.591], [3.834, 8.076, 21.782], [0.647, 4.312, 17.932], [5.612, 1.54, 19.58], [3.838, 5.354, 21.583], [6.949, 4.523, 17.763], [9.497, 6.935, 15.485], [7.329, 8.075, 21.784], [9.079, 9.189, 22.068], [7.332, 5.356, 21.583], [9.08, 0.054, 23.541], [3.767, 4.285, 17.832], [0.373, 5.597, 19.477], [5.582, 9.193, 22.071], [7.339, 2.826, 21.775], [2.084, 2.496, 23.585], [0.325, 0.367, 19.451], [7.478, 1.864, 17.987], [5.54, 2.953, 18.122], [9.102, 4.215, 19.704], [0.335, 5.357, 21.582], [5.587, 3.942, 22.06], [5.583, 0.058, 23.548], [0.331, 6.6, 23.171], [9.071, 9.439, 19.935], [3.833, 6.6, 23.171], [3.553, 9.553, 17.928], [9.078, 7.744, 23.596], [5.558, 4.215, 19.889], [9.307, 2.991, 18.07], [2.121, 6.75, 19.781], [7.222, 5.643, 19.431], [0.333, 1.353, 23.165], [2.082, 5.301, 23.538], [3.837, 2.825, 21.773], [2.083, 0.054, 23.538], [0.33, 0.106, 21.582], [7.548, 9.794, 17.804], [7.365, 0.426, 19.542], [7.329, 6.6, 23.172], [2.149, 4.209, 19.965], [2.128, 2.882, 18.43], [2.082, 9.188, 22.066], [7.913, 5.508, 16.066], [3.864, 5.664, 19.415], [3.485, 6.938, 17.658], [5.854, -0.471, 15.794], [2.077, 1.446, 19.818], [0.441, 1.782, 17.872], [3.84, 0.106, 21.584], [2.082, 7.743, 23.594], [3.885, 0.317, 19.44], [9.17, 1.481, 19.704], [7.33, 0.106, 21.585], [0.335, 2.826, 21.771], [5.58, 7.747, 23.6], [2.086, 3.94, 22.06], [9.083, 5.303, 23.54], [5.585, 2.5, 23.586], [5.956, 6.486, 12.714], [8.512, 4.25, 12.872], [3.268, 8.558, 14.034], [9.026, 6.732, 19.777], [10.095, 3.451, 13.216], [7.664, 6.972, 17.566], [6.946, 0.612, 16.473], [8.986, 3.912, 16.309], [4.883, 1.523, 14.344], [8.301, 5.473, 13.924], [0.397, 0.645, 14.522], [9.957, 9.435, 15.44], [5.515, 8.348, 17.813], [2.792, 5.533, 16.144], [6.916, 8.632, 11.557], [0.237, 9.497, 17.839], [3.773, 1.793, 17.93], [3.025, 0.312, 14.165], [9.016, 1.272, 13.516]]}, "run_times": ["melt and quench of 2 cells with the learned potential PET-MAD, 64 runs (163 atoms): 2,409 to 5,309 s each on 4 vCPUs (AMD EPYC, Intel Xeon).", "r²SCAN relaxation, 127 runs (163 atoms): 123 to 1,104 s each on 16 vCPUs (AMD EPYC, Intel Xeon).", "HSE06 single point, 4 runs (163 atoms): 705 to 958 s each on 16 vCPUs (AMD EPYC, Intel Xeon)."]}